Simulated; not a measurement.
{"formula": "Rb3OsO4(OH)2", "space_group": "P2_1/m", "property": "Mössbauer parameters", "of": {"nucleus": "189Os"}, "method": {"name": "r²SCAN", "program": "dft", "known_error": "These runs use the DFT code's usual PAW data, as the ground state did."}, "notes": ["The parameters are for atoms at rest. Velocities are for the γ ray of 36.2 keV. The coupling is eQVzz, for the ground level's tabulated quadrupole moment Q of +860 mb (Stone, IAEA, INDC(NDS)-0833, 2021).", "The hyperfine field rests on the calculated magnetic order, leaves out its orbital and dipolar parts, which can be as large, and isn't given as a value. It has hardly been tested at this nucleus, and may be several times off.", "The isomer shift is against a source of ¹⁸⁹Ir, from the density at the nucleus by a straight line that is fitted to the measured shifts of 5 sites. So few sites, none of them in an alloy, make the known error itself unsure, and three of them are complex ions, which we calculated in salts of our own choice. We haven't compared this nucleus's calculated couplings with measured ones.", "Spin–orbit coupling is left out, which can move the gradients at and beside Os. In our tests it moved some heavy elements' by next to nothing, and Bi's in Bi₂Se₃ by over half.", "The gradients are those of the magnetic state, whose order, uneven filling of the orbitals or slight distortion can give a site a gradient or an asymmetry that the structure's symmetry forbids.", "The gradient at Os depends on how its open d shell is filled, which spin–orbit coupling, left out here, can change. In our tests on four salts of Fe with nearly degenerate d orbitals, the splittings were mostly 1.6 to 3 times too large.", "The remaining notes are on the crystal's structure and ground state.", "The magnetic orders were compared without spin–orbit coupling, which is strong on Os, and can change which is lowest.", "r²SCAN can choose the wrong magnetic order, or give one to a crystal that really has none."], "caution": "The crystal's structure or ground state is in some doubt; see the notes after the results.", "structure": {"cell": {"a": 6.659, "b": 9.692, "c": 6.761, "beta": 117.63}, "sites": [["Rb", "2e", 0.0034, 0.25, 0.0755], ["Rb", "4f", 0.2448, 0.5704, 0.5153], ["Os", "2e", 0.3982, 0.25, 0.8187], ["O", "2e", 0.1628, 0.25, 0.5448], ["O", "2e", 0.517, 0.25, 0.1136], ["O", "4f", 0.1907, 0.0871, 0.8498], ["O", "4f", 0.4296, 0.6155, 0.2139], ["H", "4f", 0.2902, 0.0331, 0.9795]], "relaxed_in": "r²SCAN", "starting_structure": "a calculated one from the Open Quantum Materials Database"}, "values": {"sites": {"Os": {"isomer_shift_mm_per_s": -2.0, "quadrupole_coupling_mm_per_s": -9.01, "Vzz_1e21_V_per_m2": -12.6, "asymmetry": 0.62, "Vzz_axis": "towards a neighbouring O", "contact_hyperfine_field_T": null}}}, "ground_state": {"method": "r²SCAN", "program": "dft", "energy_above_hull_meV_per_atom": 1, "magnetic_order": "ferromagnetic", "kind_of_order_is_decided_in_this_method": false}, "notes_on_the_results": {"notes": ["At Os the calculation gives a contact hyperfine field of −32.7 T, counted as positive along the crystal's net spin moment.", "By Löwdin's projections in the DFT code, Os's d orbitals hold 5.49 electrons, and dxy + dx²−y² − (dxz + dyz)/2 − dz² is +0.38, with z along the axis of Vzz. These counts move charge from anions to cations, so they compare only between sites with like neighbours, and to about 0.03 electron. A positive imbalance makes Vzz more positive, but uneven p orbitals, which aren't counted, often outweigh it.", "The remaining notes are on the crystal's structure and ground state.", "The magnetic order is undecided, since the lowest states are too close to rank with confidence.", "Without a U, the gap in r²SCAN of a compound with moments on an open d shell can be several times too narrow."]}, "run_times": {"this_property": ["r²SCAN single point with electric field gradients (24 atoms, 96 k-points, spin-polarised): 2.4 min on 4 vCPUs (Intel Xeon).", "r²SCAN single point (24 atoms, 96 k-points, spin-polarised): 67 s on 16 vCPUs (Intel Xeon).", "Together these used 27 vCPU-minutes."]}}